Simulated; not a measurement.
{"formula": "InGaTeO6", "space_group": "P-31c", "property": "electric field gradients and quadrupole couplings", "method": {"name": "r²SCAN", "program": "dft", "known_error": "In our tests on 74 crystals, 83 quadrupole couplings of various elements lay typically 10% from the measured ones, and within 25% four times in five, though small ones can be far off."}, "notes": ["The gradients are for atoms at rest. Vzz is the tensor's principal value of largest size. A coupling is the size of eQVzz/h, for the isotope's tabulated quadrupole moment Q (Stone, IAEA, INDC(NDS)-0833, 2021).", "Spin–orbit coupling is left out, which can move the gradients at and beside In and Te. In our tests it moved some heavy elements' by next to nothing, and Bi's in Bi₂Se₃ by over half.", "The remaining notes are on the crystal's structure and ground state.", "The gap of an oxide of Zn, Cd, In or tetravalent Sn in r²SCAN is often half the real one."], "caution": "Some of these results are doubtful; see the notes after them.", "values": {"sites": {"In": {"Vzz_1e21_V_per_m2": -1.04, "asymmetry": 0.0, "isotope": "115In", "quadrupole_coupling_size_MHz": 19.3, "highest_NQR_line_MHz": 3.22}, "Ga": {"Vzz_1e21_V_per_m2": 2.2, "asymmetry": 0.0, "Vzz_axis": "along c", "isotope": "69Ga", "quadrupole_coupling_size_MHz": 9.08, "highest_NQR_line_MHz": 4.54}, "Te": {"Vzz_1e21_V_per_m2": 2.82, "asymmetry": 0.0}, "O": {"Vzz_1e21_V_per_m2": -11.2, "asymmetry": 0.85, "isotope": "17O", "quadrupole_coupling_size_MHz": 6.93, "highest_NQR_line_MHz": 1.88}}}, "structure": {"cell": {"a": 5.081, "c": 9.195}, "sites": [["In", "2b", 0, 0, 0], ["Ga", "2c", "1/3", "2/3", 0.25], ["Te", "2d", "2/3", "1/3", 0.25], ["O", "12i", 0.0073, 0.36, 0.6351]], "relaxed_in": "r²SCAN", "starting_structure": "a calculated one from the Alexandria database"}, "ground_state": {"method": "r²SCAN", "program": "dft", "energy_above_hull_meV_per_atom": 14, "magnetic_order": "none"}, "notes_on_the_results": {"notes": ["By Löwdin's projections, Ga's p orbital along the axis of Vzz holds 0.42 electrons, and the two across it 0.44 each on average. These counts move charge from anions to cations, so they compare only between sites with like neighbours, and to about 0.03 electron. In our tests an imbalance of under 0.2 electron followed the gradient poorly.", "Where the asymmetry is near 1, Vzz's sign and axis say little."]}, "run_times": {"this_property": ["r²SCAN single point with electric field gradients (18 atoms, 256 k-points): 18 s on 4 vCPUs (AMD EPYC).", "r²SCAN single point (18 atoms, 256 k-points): 25 s on 4 vCPUs (AMD EPYC).", "Together these used 2.9 vCPU-minutes."]}}